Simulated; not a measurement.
{"material": "amorphous Ge₄₄Si₂₁Te₂₃Se₁₂", "nominal_atomic_percent": {"Ge": 44.0, "Se": 12.0, "Si": 21.0, "Te": 23.0}, "how_its_cells_were_made": "A learned potential (a NEP) cooled 6 melts of about 100 atoms (starting temperature 1200 K) at 0.7 K/ps, under 0.3 GPa, and another, PET-MAD, annealed them. VASP, in r²SCAN+rVV10 without spin, then relaxed each glass's atoms and volume at 0 K. The melts were cooled under a load, which was chosen to bring six trial glasses near their measured densities. So fast a quench leaves more disorder than a real glass has, and the composition may really crystallise or unmix.", "cell": "Number 5 of 6. One cell's values scatter about the glass's.", "atoms_in_the_cell": {"Ge": 44, "Se": 12, "Si": 21, "Te": 23}, "structure": {"method": "A learned potential's quench, last relaxed in r²SCAN+rVV10 by our DFT code.", "cubic_cell_side_angstrom": 13.821, "positions_angstrom": {"Ge": [[7.53, 6.61, 1.5], [2.07, 5.93, 12.27], [7.71, 11.66, 6.9], [11.63, 6.46, 10.92], [6.13, 5.36, 11.73], [11.06, 7.14, 13.35], [13.25, 3.02, 12.38], [10.21, 10.49, 1.39], [7.94, 10.33, 10.77], [3.48, 8.9, 10.36], [7.17, 3.64, 10.35], [11.14, 12.09, 9.44], [4.64, 7.24, 7.04], [3.19, 2.85, 0.05], [9.06, 8.4, 0.41], [8.16, 10.42, 4.81], [5.45, 2.93, 8.78], [8.6, 11.78, 2.82], [12.42, 3.25, 0.83], [7.97, 0.22, 3.66], [0.27, 7.16, 11.11], [12.51, 9.63, 2.0], [10.43, 2.31, 9.75], [12.14, 8.39, 4.12], [7.11, 3.44, 4.7], [13.34, 9.0, 8.04], [12.12, 4.04, 10.38], [4.11, 6.46, 10.82], [10.22, 11.76, 13.1], [6.36, 1.96, 2.82], [10.58, 1.52, 0.98], [0.77, 6.15, 0.79], [3.36, 10.14, 12.67], [6.83, 9.95, 8.57], [9.94, 12.69, 7.37], [10.48, 10.27, 11.04], [6.64, 13.63, 5.8], [10.0, 8.82, 5.34], [1.91, 1.79, 10.38], [1.15, 10.04, 2.52], [0.03, 4.59, 8.52], [3.29, 7.75, 4.64], [9.67, 3.97, 4.6], [5.96, 2.16, 6.46]], "Se": [[6.17, 9.2, 4.19], [4.05, 4.75, 1.29], [13.2, 12.92, 1.73], [4.55, 12.15, 11.84], [5.1, 1.71, 12.98], [6.83, 11.65, 1.21], [8.92, 6.68, 5.0], [1.46, 7.93, 9.12], [10.03, 9.08, 7.8], [2.76, 11.66, 1.65], [0.11, 9.33, 12.26], [8.17, 6.62, 11.56]], "Si": [[12.91, 11.36, 7.98], [8.06, 12.84, 13.47], [11.34, 5.39, 1.19], [11.54, 7.55, 8.69], [1.46, 13.36, 0.9], [7.5, 8.65, 12.39], [8.5, 1.37, 13.54], [11.96, 0.43, 10.03], [13.15, 8.1, 0.23], [12.89, 0.64, 12.13], [2.34, 1.51, 1.85], [6.81, 12.22, 11.63], [1.73, 3.55, 12.06], [8.54, 1.83, 11.17], [7.03, 7.12, 3.81], [0.13, 0.95, 8.89], [4.14, 1.19, 3.47], [6.7, 2.65, 0.54], [6.12, 4.95, 0.29], [0.08, 8.31, 5.78], [11.72, 13.46, 0.04]], "Te": [[3.73, 4.96, 8.56], [1.32, 13.28, 12.11], [4.01, 0.82, 9.32], [1.28, 12.58, 8.25], [12.58, 5.94, 3.33], [4.25, 10.27, 8.24], [9.61, 1.48, 7.27], [8.8, 4.66, 8.63], [9.09, 4.5, 1.95], [5.27, 8.36, 13.49], [2.51, 7.89, 1.87], [7.57, 13.75, 9.79], [7.04, 7.42, 8.01], [13.71, 2.43, 6.92], [5.3, 5.47, 4.67], [3.46, 2.4, 5.59], [4.61, 12.68, 4.41], [1.39, 6.17, 5.65], [11.78, 5.68, 7.06], [0.36, 2.77, 2.85], [11.88, 11.88, 5.68], [10.41, 1.3, 3.64], [1.78, 10.15, 5.12]]}}, "density": {"method": "The volume that VASP's r²SCAN+rVV10 gave after the learned potential's quench.", "known_error": "It was about 4% under the measured density in 32 chalcogenide glasses and films.", "g_per_cm3": 4.82}, "thermal_conductivity": {"method": "Calculated by the harmonic theory of Allen and Feldman, in r²SCAN+rVV10 without spin, by our plane-wave PAW DFT code. That relaxed the cell's atoms again at its volume, to 0.003 eV/Å, and found its force constants by perturbation theory, at 300 eV and Γ. They were interpolated to 4×4×4 wavevectors. The long-ranged forces of the Born charges are left out in this cell, where the filled and empty levels at that k-point, which may be a defect's, lie within 0.5 eV, and the levels there are smeared by 0.05 eV. A mode's diffusivity sums its couplings to the others by the heat flux, and we gave that sum's delta function a Gaussian's standard deviation of 0.48 meV, which is four spacings of the lower half of the modes. The modes have Bose–Einstein statistics, and the structure is frozen at every temperature. Anharmonicity, the long free paths of sound waves, any electrons' heat and a film's interfaces are left out.", "known_error": "It usually reads low, and it failed its check on changes. For about 35 chalcogenide glasses and films at room temperature, it gave a median of about 0.75 of the measured value, and 0.6 to 1.15 for eight in ten. Most bulk selenides read about 0.7, as did Ge₂Sb₂Te₅, the best-measured film, while one laboratory's films and two Te-rich glasses mostly read high. It followed the changes among bulk Ge–Ga–Se glasses, but among like tellurides it did worse than assuming none. Other temperatures are unchecked, and many such glasses soften or crystallise below 600 K.", "at_300_k_w_per_m_k": 0.208, "along_x_y_and_z_at_300_k_w_per_m_k": [0.208, 0.225, 0.192], "by_temperature_w_per_m_k": {"100 K": 0.183, "150 K": 0.197, "200 K": 0.203, "250 K": 0.207, "300 K": 0.208, "400 K": 0.21, "500 K": 0.211, "600 K": 0.211}}, "run_times": ["r²SCAN+rVV10 relaxation, perturbation theory and Allen–Feldman sums in our DFT code (100 atoms): 733 s on 16 vCPUs (AMD EPYC)."]}